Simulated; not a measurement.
{"formula": "AgPtIO6", "space_group": "P-31c", "property": "Bader charges", "method": {"name": "r²SCAN, with Bader's analysis of the density", "program": "our DFT code", "known_error": "In our tests on over 100 crystals, our DFT code's and VASP's mean charges of an element differed by 0.01 e in the median, and by about 0.3 e at most, in perchlorates, where our DFT code's match a calculation with all the electrons."}, "notes": ["A Bader charge is not an oxidation state: in a salt it's usually smaller, and in an alloy it also counts how the atoms share the space.", "Our own script averages the atoms' charges, and gives any maximum of the density on a bond between two like atoms of a non-metal or metalloid to those atoms.", "The values leave out spin–orbit coupling.", "The remaining notes are on the crystal's structure and ground state.", "r²SCAN puts Cu's and Ag's filled d levels too high, so such a compound's gap is typically 0.8 to 1.5 eV too narrow, and can close."], "values": {"mean_charges_e": {"Ag": 0.87, "Pt": 1.65, "I": 3.36, "O": -0.98}, "mean_basin_volumes_Å3": {"Ag": 18.0, "Pt": 12.9, "I": 9.4, "O": 13.3}}, "structure": {"cell": {"a": 5.199, "c": 10.242}, "sites": [["Ag", "2b", 0, 0, 0], ["Pt", "2c", "1/3", "2/3", 0.25], ["I", "2d", "2/3", "1/3", 0.25], ["O", "12i", 0.0125, 0.3709, 0.6461]], "relaxed_in": "r²SCAN", "starting_structure": "a calculated one from the Alexandria database"}, "ground_state": {"method": "r²SCAN", "program": "our DFT code", "energy_above_hull_meV_per_atom": 8, "magnetic_order": "none"}, "run_times": {"this_property": ["Our DFT code, r²SCAN single point with Bader charges (18 atoms, 196 k-points): 25 s on 4 vCPUs (Intel Xeon)."]}}